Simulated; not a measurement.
{"formula": "MgCdSnF6", "space_group": "P312", "property": "relaxed structure and formation energy", "method": {"name": "r²SCAN", "program": "dft", "known_error": "On oxides and halides in our tests, it missed measured formation enthalpies by 0.07 eV per atom and volumes by 1% on average. Its competing phases and elements may have used any of our builds. Put on one zero, their energies agreed within 0.13 meV per atom in nine of ten, but about one magnetic run in fifty ended in another state."}, "notes": ["A learned potential took the relaxation's first steps, and DFT finished it. No distortion of lower symmetry was looked for, except any that an order of spins or orbitals brings, so the crystal may be unstable against one.", "The values with spin–orbit coupling rest on a further run, with no atom moved. All the others leave it out.", "The hull is built from a list of measured and predicted phases of these elements, in the same method. Most of those were relaxed by a learned potential and then loosely by DFT, which in a few left the potential's cell as it was.", "Through its 6 F, Mg shares edges with 3 Cd, and corners with 6 Sn. Through its 6 F, Cd shares edges with 3 Mg, and corners with 6 Sn. Through its 6 F, Sn shares corners with 6 Mg and 6 Cd.", "The formation energy is relative to hcp Mg, hcp Cd, grey Sn and F₂ molecules.", "Our list of phases has no other structure of this formula, so none was compared.", "The gap of a halide in r²SCAN is typically 25 to 35% too narrow, by our tests."], "structure": {"cell": {"a": 5.576, "c": 4.958}, "sites": [["Mg", "1a", 0, 0, 0], ["Cd", "1c", "1/3", "2/3", 0], ["Sn", "1f", "2/3", "1/3", 0.5], ["F", "6l", 0.0061, 0.3023, 0.7779]], "relaxed_in": "r²SCAN", "before_relaxation": {"source": "a calculated one from the Alexandria database", "space_group": "P312", "cell": {"a": 5.652, "c": 5.044}, "sites": [["Mg", "1a", 0, 0, 0], ["Cd", "1c", "1/3", "2/3", 0], ["Sn", "1f", "2/3", "1/3", 0.5], ["F", "6l", 0.0041, 0.3021, 0.7782]]}}, "values": {"formation_energy_eV_per_atom": -2.821, "energy_above_hull_meV_per_atom": 91, "cohesive_energy_eV_per_atom": 4.08, "band_gap_eV": 3.53, "gap_is_direct": false, "least_direct_gap_eV": 3.77, "density_g_per_cm3": 4.6, "volume_Å3_per_atom": 14.83, "magnetic_order": "none", "formation_energy_with_spin_orbit_eV_per_atom": -2.816, "band_gap_with_spin_orbit_eV": 3.51, "least_direct_gap_with_spin_orbit_eV": 3.75, "dimensions_of_bonding": 3, "is_polar": false, "nearest_neighbours_Å": {"Mg–F": 2.0, "Cd–F": 2.23, "Sn–F": 2.42}, "neighbours": {"Mg": "6 F at 2.00 Å [MgF₆ octahedron, angles 86 to 93°]", "Cd": "6 F at 2.23 Å [CdF₆ octahedron, angles 76 to 98°]", "Sn": "6 F at 2.42 Å [SnF₆ octahedron, angles 84 to 95°]", "F": "1 Mg at 2.00 Å, 1 Cd at 2.23 Å and 1 Sn at 2.42 Å"}, "shortest_distances_of_other_pairs_Å": {"Mg–Cd": 3.22}, "lowest_mixture_of_other_formulas": [{"formula": "CdSn2F6", "space_group": "P-1", "share_of_atoms": 0.5, "formation_energy_eV_per_atom": -2.435, "structure_is_by_analogy": true}, {"formula": "MgF2", "space_group": "P4_2/mnm", "share_of_atoms": 0.333, "formation_energy_eV_per_atom": -3.835, "structure_is_from": "the Materials Project"}, {"formula": "CdF2", "space_group": "Fm-3m", "share_of_atoms": 0.167, "formation_energy_eV_per_atom": -2.495, "structure_is_from": "the Materials Project"}], "energy_above_that_mixture_meV_per_atom": 91}, "notes_on_the_results": {"notes": ["No moments survive from a start with parallel spins.", "The band gap is indirect, from a point near k = (0.33, 0.33, 0.21) to A. The least direct gap lies at A. Here k is in the reciprocal axes of the conventional cell."]}, "run_times": {"relaxation_and_ground_state": ["The learned potential PET-MAD, first guess at the structure, which DFT may not use (9 atoms): 16 s on 4 vCPUs (Intel Xeon).", "r²SCAN single point, 2 runs (9 atoms): 9 s (4×4×4 k-mesh) and 11 s (80 k-points, spin-polarised) on 4 vCPUs (Intel Xeon).", "r²SCAN relaxation (9 atoms, 80 k-points, 7 steps): 20 s on 4 vCPUs (Intel Xeon).", "r²SCAN relaxation (9 atoms, 324 k-points, 2 steps): 9 s on 16 vCPUs (Intel Xeon).", "r²SCAN single point with band energies, 3 runs (9 atoms, 80 k-points): from 10 s (bands at 22 k-points) to 21 s (bands at 83 k-points) on 4 vCPUs (Intel Xeon), summing to 44 s.", "r²SCAN+SOC single point with band energies (9 atoms, 4×4×4 k-mesh, bands at 10 k-points): 23 s on 4 vCPUs (Intel Xeon).", "Together these used 11 vCPU-minutes."]}}